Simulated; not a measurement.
{"formula": "Ba8CaY3Cu12O24", "space_group": "C2/m", "property": "relaxed structure and formation energy", "method": {"name": "r²SCAN+U (U = 3 eV on Cu)", "program": "dft", "known_error": "On oxides, oxysalts and halides of mono- and divalent Cu in our tests, each left out of the fit of its elements' energies, it missed measured formation enthalpies by 0.02 eV per atom on average. Its competing phases and elements may have used any of our builds. Put on one zero, their energies agreed within 0.13 meV per atom in nine of ten, but about one magnetic run in fifty ended in another state."}, "notes": ["A learned potential took the relaxation's first steps, and DFT finished it. No distortion of lower symmetry was looked for, except any that an order of spins or orbitals brings, so the crystal may be unstable against one.", "The hull is built from a list of measured and predicted phases of these elements, in the same method. Most of those were relaxed by a learned potential and then loosely by DFT, which in a few left the potential's cell as it was.", "The energies of the metals with a U, and of O₂, F₂ and Cl₂, each have a shift that is fitted to measured formation enthalpies.", "The states at the Fermi level are averaged over about 0.1 eV.", "A label such as Ba1 counts that element's sites, in the structure's order.", "Our list of phases has no other structure of this formula, so none was compared.", "The relaxed crystal is itself among the listed phases, one from the Materials Project.", "r²SCAN+U can choose the wrong magnetic order, or give one to a crystal that really has none."], "caution": "Some of these results are doubtful; see the notes after them.", "values": {"formation_energy_eV_per_atom": -2.128, "energy_above_hull_meV_per_atom": 7, "band_gap_eV": 0.0, "states_at_fermi_level_per_eV_per_atom": 0.27, "unenhanced_sommerfeld_coefficient_mJ_per_K2_per_mol_of_atoms": 0.63, "density_g_per_cm3": 5.98, "volume_Å3_per_atom": 14.77, "magnetic_order": "antiferromagnetic", "kind_of_order_is_decided_in_this_method": true, "net_moment_μB_per_formula_unit": 0.0, "dimensions_of_bonding": 3, "is_polar": false, "nearest_neighbours_Å": {"Cu–O": 1.79, "Y–O": 2.38, "Ca–O": 2.47, "Ba–O": 2.78}, "neighbours": {"Ba1, Ba2, Ba3 and Ba4": "8 O at 2.78 to 2.92 Å", "Ca": "8 O (4 at 2.47 and 4 at 2.49 Å) [CaO₈ cube]", "Y1 and Y2": "8 O at 2.38 to 2.42 Å [YO₈ cube]", "Cu1 and Cu2": "2 O at 1.79 Å (180° apart)", "Cu3 and Cu4": "5 O (4 at 1.93 to 1.94 and 1 at 2.57 Å)", "O1, O2 and O5": "2 Cu at 1.93 Å (172 to 173° apart), 1 Y at 2.38 to 2.39 Å, 1 Ca at 2.47 to 2.49 Å and 2 Ba at 2.82 to 2.87 Å", "O3, O4 and O8": "2 Cu at 1.94 Å (170° apart), 2 Y at 2.40 to 2.42 Å and 2 Ba at 2.89 to 2.92 Å", "O6 and O7": "2 Cu (1 at 1.79 and 1 at 2.57 Å) and 4 Ba at 2.78 to 2.80 Å"}, "shortest_distances_of_other_pairs_Å": {"Y–Cu": 3.15, "Ca–Cu": 3.16, "Cu–Cu": 3.2, "Ba–Cu": 3.35, "Ba–Ca": 3.55, "Ba–Y": 3.6, "Ca–Y": 3.84, "Ba–Ba": 3.85, "Y–Y": 3.86}, "lowest_mixture_of_other_formulas": [{"formula": "Ba2YCu3O6", "space_group": "P4/mmm", "share_of_atoms": 0.75, "formation_energy_eV_per_atom": -2.193, "structure_is_from": "the Materials Project"}, {"formula": "BaCuO2", "space_group": "Cmcm", "share_of_atoms": 0.167, "formation_energy_eV_per_atom": -1.914, "structure_is_from": "the Materials Project"}, {"formula": "Ca2CuO3", "space_group": "Immm", "share_of_atoms": 0.05, "formation_energy_eV_per_atom": -2.476, "structure_is_from": "the Materials Project"}, {"formula": "CaCu3O4", "space_group": "Pm-3n", "share_of_atoms": 0.033, "formation_energy_eV_per_atom": -1.446, "structure_is_from": "the Materials Project"}], "energy_above_that_mixture_meV_per_atom": 7}, "structure": {"cell": {"a": 15.422, "b": 7.712, "c": 12.532, "beta": 107.91}, "sites": [["Ba", "4i", 0.0744, 0, 0.2979], ["Ba", "4i", 0.1743, 0, 0.6978], ["Ba", "4i", 0.3252, 0, 0.302], ["Ba", "4i", 0.4245, 0, 0.6976], ["Ca", "2a", 0, 0, 0], ["Y", "2b", 0, 0.5, 0], ["Y", "4i", 0.2487, 0, 0], ["Cu", "4f", 0.25, 0.25, 0.5], ["Cu", "4h", 0, 0.2497, 0.5], ["Cu", "8j", 0.0911, 0.2496, 0.8659], ["Cu", "8j", 0.1582, 0.2496, 0.1342], ["O", "4i", 0.0967, 0, 0.8751], ["O", "4i", 0.1591, 0, 0.1249], ["O", "4i", 0.3435, 0, 0.8802], ["O", "4i", 0.4034, 0, 0.1198], ["O", "8j", 0.0312, 0.2582, 0.1249], ["O", "8j", 0.0382, 0.2503, 0.6504], ["O", "8j", 0.2129, 0.2503, 0.3496], ["O", "8j", 0.2201, 0.25, 0.8802]], "relaxed_in": "r²SCAN+U (U = 3 eV on Cu)", "before_relaxation": {"source": "a calculated one from the Materials Project", "space_group": "C2/m", "cell": {"a": 15.51, "b": 7.724, "c": 12.74, "beta": 107.75}, "sites": [["Ba", "4i", 0.0753, 0, 0.3014], ["Ba", "4i", 0.1737, 0, 0.6955], ["Ba", "4i", 0.3261, 0, 0.3044], ["Ba", "4i", 0.4239, 0, 0.6952], ["Ca", "2a", 0, 0, 0], ["Y", "2b", 0, 0.5, 0], ["Y", "4i", 0.2488, 0, 0], ["Cu", "4f", 0.25, 0.25, 0.5], ["Cu", "4h", 0, 0.2498, 0.5], ["Cu", "8j", 0.0905, 0.2495, 0.8635], ["Cu", "8j", 0.1587, 0.2496, 0.1365], ["O", "4i", 0.0981, 0, 0.876], ["O", "4i", 0.1601, 0, 0.1238], ["O", "4i", 0.3441, 0, 0.8812], ["O", "4i", 0.4035, 0, 0.1189], ["O", "8j", 0.0315, 0.258, 0.1251], ["O", "8j", 0.0375, 0.2499, 0.6488], ["O", "8j", 0.213, 0.2499, 0.3512], ["O", "8j", 0.2202, 0.25, 0.8799]]}}, "notes_on_the_results": {"notes": ["Through its 8 O, Ba1 shares faces with 4 Ba, 1 Ca and 4 Cu, and corners with 4 Ba, 4 Y and 4 Cu. Through their 8 O, Ba2 and Ba3 each share faces with 4 Ba, 1 Y and 4 Cu, and corners with 4 Ba, 1 Ca, 3 Y and 4 Cu. Through its 8 O, Ba4 shares faces with 4 Ba, 1 Y and 4 Cu, and corners with 4 Ba, 2 Ca, 2 Y and 4 Cu. Through its 8 O, Ca shares faces with 2 Ba, edges with 4 Y and 8 Cu, and corners with 8 Ba. Through its 8 O, Y1 shares faces with 2 Ba, edges with 2 Ca, 2 Y and 8 Cu, and corners with 8 Ba. Through its 8 O, Y2 shares faces with 2 Ba, edges with 1 Ca, 3 Y and 8 Cu, and corners with 8 Ba. Through their 2 O, Cu1 and Cu2 each share corners with 8 Ba and 2 Cu (Cu–O–Cu 179°). Through their 5 O, Cu3 and Cu4 each share faces with 4 Ba, edges with 1 Ca and 3 Y, and corners with 5 Cu (Cu–O–Cu 170 to 179°).", "The formation energy is relative to bcc Ba, fcc Ca, hcp Y (ferromagnetic in r²SCAN, unlike the real metal; the moments lower that metal by about 40 meV per Y atom), Cu's fitted energy and O₂'s fitted energy.", "Occupations of the d shells' natural orbitals, out of 1 for each spin, with U = 3 eV on Cu: Cu1, majority 1.00 × 4, 0.86 and minority 1.00 × 2, 0.97, 0.96, 0.85; Cu2, majority 1.00 × 4, 0.86 and minority 1.00 × 2, 0.97 × 2, 0.85; Cu3, majority 1.00 × 3, 0.98, 0.97 and minority 1.00 × 3, 0.97, 0.44; Cu4, majority 1.00 × 3, 0.98, 0.97 and minority 1.00 × 3, 0.97, 0.44.", "The electrons with a U may settle in several states, and this is the lowest that a search found in this cell.", "Its Fermi level lies less than 0.1 eV below a gap of about 1.0 eV, with 2 holes between them for every 96 atoms.", "The crystal comes out as a metal with its U, which suits insulators: a U favours moments, and an order of charges or orbitals that would open a gap can be missed."]}, "run_times": {"relaxation_and_ground_state": ["The learned potential PET-MAD, first guess at the structure, which DFT may not use (48 atoms): 11 s on 4 vCPUs (AMD EPYC).", "r²SCAN+U single point, 27 runs: from 21 s (48 atoms, 30 k-points, light settings) to 12 min (96 atoms, 72 k-points, spin-polarised) on 16 vCPUs (Intel Xeon), summing to 61 min.", "r²SCAN+U search for the lowest filling of the orbitals, 2 runs (spin-polarised, light settings): 76 s (96 atoms, 2 k-points) and 13 min (48 atoms, 4 k-points) on 16 vCPUs (Intel Xeon).", "r²SCAN+U relaxation, 3 runs (spin-polarised): from 3.3 min (48 atoms, 64 k-points, 8 steps) to 14 min (96 atoms, 36 k-points, 8 steps) on 16 vCPUs (Intel Xeon), summing to 29 min.", "r²SCAN+U single point with band energies (96 atoms, 72 k-points, bands at 71 k-points, spin-polarised): 11 min on 16 vCPUs (Intel Xeon).", "Together these used 31 vCPU-hours."]}}